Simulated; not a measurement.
{"formula": "Ba3YPtRuO9", "space_group": "C2/m", "property": "phonon spectrum", "method": {"name": "harmonic phonons by finite displacements in r²SCAN", "program": "The DFT code for the forces and phonopy 4.13 for the interpolation, with our own scripts for the force constants and sums", "known_error": "In our tests of r²SCAN on magnetic insulators, mostly with a U, the highest optical frequency at Γ, without any longitudinal shift, was typically 1% from the measured one and at worst 35% (17 crystals), and the entropy, which lacks the spins' part, up to 22% too low (4)."}, "notes": ["The force constants are from frozen waves at 6 distinct wavevectors, on a superlattice that is at least 11 Å across.", "The LO–TO splitting is from Born charges and ε∞ found by perturbation theory with PBEsol+U, on the crystal as relaxed in PBEsol+U, with a U of 3.5 eV on Ru, so the longitudinal modes and the highest frequency are less sure than the rest.", "The sums over the modes are given whether or not the crystal survives to each temperature, and leave out anharmonicity, thermal expansion and the spins' part.", "An instability between the calculated wavevectors could be missed, as could a weak one to a uniform strain.", "The Debye temperature is that of a Debye spectrum with the same mean frequency, and can lie far from the usual one, which rests on the sound waves.", "Wavevectors q are in the reciprocal axes of the conventional cell.", "The values leave out spin–orbit coupling.", "The remaining notes are on the crystal's structure and ground state.", "With spin–orbit coupling a gap in r²SCAN is usually too narrow, so it needn't be nearer the real one than the gap without.", "The magnetic orders were compared without spin–orbit coupling, which is strong on Ru, and can change which is lowest.", "r²SCAN can choose the wrong magnetic order, or give one to a crystal that really has none."], "caution": "Some of these results are doubtful; see the notes after them.", "values": {"has_imaginary_modes": false, "highest_frequency_cm-1": 803, "optical_frequencies_at_gamma_cm-1": [42, 49, 56, 61, 65, 68, 70, 72, 77, 79, 82, 82, 90, 94, 97, 99, 99, 101, 102, 107, 108, 113, 113, 114, 120, 122, 135, 149, 156, 159, 168, 183, 189, 195, 214, 218, 228, 231, 231, 231, 251, 254, 258, 260, 261, 268, 277, 283, 283, 296, 302, 308, 311, 317, 328, 332, 345, 355, 356, 357, 359, 366, 371, 424, 426, 428, 429, 485, 517, 519, 520, 520, 534, 578, 579, 608, 610, 614, 615, 658, 663, 665, 672, 674, 746, 767, 803], "frequencies_at_zone_boundary_cm-1": {"q = (0, 0, 1/2)": [22, 25, 27, 27, 51, 59, 60, 66, 73, 75, 76, 77, 84, 89, 90, 91, 92, 93, 96, 97, 99, 102, 102, 102, 110, 112, 114, 114, 120, 127, 163, 169, 171, 179, 182, 185, 195, 208, 212, 216, 228, 231, 250, 253, 257, 261, 265, 266, 267, 278, 279, 282, 293, 300, 310, 312, 328, 332, 347, 353, 356, 356, 357, 358, 369, 370, 424, 425, 428, 429, 517, 518, 519, 520, 532, 533, 579, 580, 608, 610, 614, 614, 662, 665, 672, 674, 738, 750, 767, 803], "q = (1, 0, 0)": [55, 58, 60, 60, 68, 72, 74, 81, 83, 84, 84, 86, 87, 90, 92, 98, 99, 102, 104, 106, 107, 114, 116, 117, 126, 136, 140, 145, 146, 174, 182, 182, 188, 191, 196, 197, 206, 212, 215, 216, 222, 229, 244, 249, 251, 263, 266, 271, 275, 286, 288, 292, 294, 294, 303, 312, 321, 323, 353, 353, 353, 355, 360, 365, 382, 386, 422, 422, 435, 446, 474, 481, 518, 519, 534, 535, 570, 574, 608, 615, 618, 656, 662, 665, 665, 674, 720, 730, 758, 783], "q = (1, 0, 1/2)": [56, 57, 60, 60, 71, 71, 77, 77, 80, 81, 82, 88, 89, 89, 92, 98, 98, 100, 102, 108, 110, 112, 120, 122, 129, 137, 139, 149, 155, 166, 167, 176, 177, 192, 201, 202, 211, 215, 215, 220, 223, 232, 242, 248, 249, 255, 274, 276, 276, 278, 291, 291, 292, 297, 300, 316, 320, 323, 351, 352, 353, 355, 360, 365, 383, 385, 422, 423, 439, 443, 474, 480, 518, 519, 535, 535, 572, 572, 608, 615, 618, 657, 662, 665, 666, 674, 721, 726, 761, 782], "q = (1/2, 1/2, 0)": [57, 58, 59, 63, 66, 71, 78, 81, 83, 83, 86, 86, 87, 89, 90, 96, 98, 100, 107, 107, 109, 114, 119, 124, 128, 138, 142, 146, 146, 176, 178, 183, 192, 195, 199, 200, 202, 211, 216, 217, 229, 230, 239, 240, 253, 259, 260, 267, 275, 289, 290, 291, 292, 296, 307, 310, 317, 323, 346, 352, 355, 357, 362, 363, 386, 388, 425, 426, 431, 442, 475, 481, 520, 521, 534, 535, 571, 572, 608, 615, 618, 656, 663, 665, 667, 673, 727, 729, 758, 782], "q = (1/2, 1/2, 1/2)": [57, 57, 60, 63, 68, 70, 77, 81, 82, 83, 86, 87, 88, 89, 93, 94, 98, 98, 100, 104, 117, 117, 122, 126, 130, 137, 140, 147, 155, 168, 174, 181, 182, 188, 198, 203, 211, 214, 217, 219, 231, 233, 239, 240, 250, 252, 266, 272, 274, 281, 290, 291, 294, 298, 303, 316, 316, 324, 346, 353, 353, 356, 361, 362, 387, 388, 426, 426, 435, 439, 477, 478, 520, 521, 534, 537, 571, 572, 608, 616, 618, 659, 662, 663, 667, 672, 726, 728, 761, 781]}, "dispersion_cm-1": {"(ζ, 0, 0)": {"ζ = 0": [0, 0, 0, 42, 49, 56, 61, 65, 68, 70, 72, 77, 79, 83, 83, 90, 94, 99, 99, 99, 101, 102, 108, 110, 113, 113, 119, 122, 135, 142, 149, 156, 159, 168, 183, 190, 195, 214, 224, 228, 231, 231, 242, 251, 254, 260, 261, 267, 268, 281, 283, 291, 296, 306, 308, 311, 317, 328, 332, 345, 355, 356, 359, 365, 366, 371, 424, 426, 428, 429, 485, 517, 519, 520, 534, 544, 578, 579, 608, 614, 615, 632, 659, 665, 672, 674, 712, 747, 767, 803], "ζ = 1/2*": [33, 44, 57, 60, 61, 64, 71, 73, 80, 82, 84, 86, 88, 89, 92, 93, 96, 97, 98, 104, 105, 106, 108, 115, 121, 122, 125, 131, 135, 147, 170, 173, 174, 185, 186, 201, 205, 207, 216, 218, 227, 228, 246, 248, 260, 264, 265, 266, 272, 275, 286, 291, 294, 302, 305, 316, 327, 327, 336, 346, 352, 354, 357, 367, 377, 378, 423, 424, 430, 436, 479, 508, 518, 519, 530, 540, 574, 576, 608, 614, 616, 645, 661, 665, 669, 674, 715, 736, 764, 794], "ζ = 1": [55, 58, 60, 60, 68, 72, 74, 81, 83, 84, 84, 86, 87, 90, 92, 98, 99, 102, 104, 106, 107, 114, 116, 117, 126, 136, 140, 145, 146, 174, 182, 182, 188, 191, 196, 197, 206, 212, 215, 216, 222, 229, 244, 249, 251, 263, 266, 271, 275, 286, 288, 292, 294, 294, 303, 312, 321, 323, 353, 353, 353, 355, 360, 365, 382, 386, 422, 422, 435, 446, 474, 481, 518, 519, 534, 535, 570, 574, 608, 615, 618, 656, 662, 665, 665, 674, 720, 730, 758, 783]}, "(0, ζ, 0)": {"ζ = 0": [0, 0, 0, 42, 49, 56, 61, 65, 68, 70, 72, 77, 79, 82, 83, 91, 94, 97, 99, 101, 101, 102, 107, 113, 113, 114, 119, 122, 135, 142, 149, 156, 159, 168, 184, 189, 195, 218, 219, 231, 231, 231, 245, 251, 254, 258, 261, 264, 269, 277, 283, 293, 299, 302, 308, 311, 317, 328, 332, 345, 355, 356, 357, 365, 366, 371, 424, 426, 428, 429, 485, 519, 520, 520, 534, 543, 578, 579, 610, 614, 615, 634, 658, 663, 672, 674, 716, 746, 767, 803], "ζ = 1/2*": [55, 58, 60, 60, 63, 69, 75, 80, 83, 85, 87, 87, 89, 90, 98, 98, 99, 101, 109, 112, 113, 119, 122, 127, 133, 134, 140, 143, 146, 160, 175, 183, 191, 191, 197, 199, 204, 208, 218, 225, 229, 235, 237, 238, 249, 255, 266, 272, 273, 291, 292, 296, 296, 298, 308, 312, 313, 319, 341, 343, 358, 360, 363, 363, 385, 386, 421, 429, 436, 438, 472, 483, 521, 523, 531, 536, 571, 571, 614, 614, 615, 657, 660, 666, 668, 671, 728, 731, 758, 781], "ζ = 1": [55, 58, 60, 60, 68, 72, 74, 81, 83, 84, 84, 86, 87, 90, 92, 98, 99, 102, 104, 106, 107, 114, 116, 117, 126, 136, 140, 145, 146, 174, 182, 182, 188, 191, 196, 197, 206, 212, 215, 216, 222, 229, 244, 249, 251, 263, 266, 271, 275, 286, 288, 292, 294, 294, 303, 312, 321, 323, 353, 353, 353, 355, 360, 365, 382, 386, 422, 422, 435, 446, 474, 481, 518, 519, 534, 535, 570, 574, 608, 615, 618, 656, 662, 665, 665, 674, 720, 730, 758, 783]}, "(0, 0, ζ)": {"ζ = 0": [0, 0, 0, 42, 49, 56, 61, 65, 68, 72, 76, 77, 79, 83, 90, 91, 94, 99, 99, 99, 101, 102, 108, 113, 113, 113, 114, 119, 122, 135, 149, 156, 162, 168, 183, 189, 195, 214, 218, 228, 231, 231, 248, 251, 254, 258, 260, 261, 268, 277, 283, 283, 296, 303, 308, 311, 328, 332, 345, 353, 355, 356, 357, 359, 367, 371, 424, 426, 428, 429, 514, 517, 519, 520, 523, 534, 579, 580, 608, 610, 614, 615, 662, 665, 672, 674, 731, 750, 767, 803], "ζ = 1/4*": [11, 12, 30, 37, 41, 58, 62, 68, 71, 74, 76, 76, 79, 83, 91, 91, 93, 97, 98, 98, 102, 102, 107, 108, 111, 114, 115, 115, 118, 130, 155, 164, 166, 179, 180, 188, 191, 213, 217, 221, 228, 231, 249, 252, 257, 260, 261, 263, 268, 277, 281, 282, 294, 302, 309, 312, 328, 332, 346, 353, 356, 356, 357, 358, 368, 371, 424, 426, 428, 429, 517, 517, 519, 520, 526, 534, 579, 580, 608, 610, 614, 615, 662, 665, 672, 674, 734, 750, 767, 803], "ζ = 1/2": [22, 25, 27, 27, 51, 59, 60, 66, 73, 75, 76, 77, 84, 89, 90, 91, 92, 93, 96, 97, 99, 102, 102, 102, 110, 112, 114, 114, 120, 127, 163, 169, 171, 179, 182, 185, 195, 208, 212, 216, 228, 231, 250, 253, 257, 261, 265, 266, 267, 278, 279, 282, 293, 300, 310, 312, 328, 332, 347, 353, 356, 356, 357, 358, 369, 370, 424, 425, 428, 429, 517, 518, 519, 520, 532, 533, 579, 580, 608, 610, 614, 614, 662, 665, 672, 674, 738, 750, 767, 803]}}, "density_of_states": {"bin_width_cm-1": 50, "percent_of_modes": [1, 19, 13, 7, 9, 11, 7, 7, 4, 2, 5, 2, 4, 5, 2, 2, 0]}, "mean_frequency_cm-1": 298, "mean_frequency_by_element_cm-1": {"Ba": 89, "Y": 212, "Pt": 196, "Ru": 266, "O": 392}, "debye_temperature_of_the_mean_frequency_K": 572, "widest_gap_cm-1": 38, "branch_groups": [{"branches": 66, "range_cm-1": [0, 388], "kinetic_energy_percent": {"O": 48, "Ba": 27}}, {"branches": 4, "range_cm-1": [420, 446], "kinetic_energy_percent": {"O": 97}}, {"branches": 6, "range_cm-1": [469, 544], "kinetic_energy_percent": {"O": 87}}, {"branches": 2, "range_cm-1": [570, 580], "kinetic_energy_percent": {"O": 91}}, {"branches": 8, "range_cm-1": [608, 674], "kinetic_energy_percent": {"O": 96}}, {"branches": 2, "range_cm-1": [712, 750], "kinetic_energy_percent": {"O": 95}}, {"branches": 1, "range_cm-1": [757, 767], "kinetic_energy_percent": {"O": 97}}, {"branches": 1, "range_cm-1": [776, 803], "kinetic_energy_percent": {"O": 95}}], "zero_point_energy_meV_per_atom": 55.4, "vibrational_free_energy_meV_per_atom": {"50 K": 55, "100 K": 52, "200 K": 39, "298 K": 17, "600 K": -88, "1000 K": -284}, "vibrational_entropy_J_per_K_mol_atoms": {"50 K": 2.7, "100 K": 8.0, "200 K": 17.6, "298 K": 25.1, "600 K": 40.6, "1000 K": 52.9}, "isochoric_heat_capacity_J_per_K_mol_atoms": {"50 K": 5.1, "100 K": 10.6, "200 K": 17.1, "298 K": 20.3, "600 K": 23.5, "1000 K": 24.4}, "isochoric_specific_heat_at_298_K_J_per_g_K": 0.324, "mean_on_site_force_constant_N_per_m": {"Ba": 76, "Y": 270, "Pt": 679, "Ru": 568, "O": 180}, "rms_displacement_along_one_axis_at_298_K_Å": null, "rms_displacement_along_one_axis_at_0_K_Å": null, "rms_displacement_by_axis_at_298_K_Å": null}, "structure": {"cell": {"a": 10.204, "b": 5.895, "c": 14.769, "beta": 91.3}, "sites": [["Ba", "4i", 0.0027, 0, 0.242], ["Ba", "4i", 0.3303, 0, 0.3988], ["Ba", "4i", 0.3365, 0, 0.0847], ["Y", "2a", 0, 0, 0], ["Y", "2c", 0, 0, 0.5], ["Pt", "4i", 0.3282, 0, 0.8365], ["Ru", "4i", 0.3394, 0, 0.656], ["O", "4i", 0.1658, 0, 0.9079], ["O", "4i", 0.1904, 0, 0.5752], ["O", "4i", 0.4841, 0, 0.7517], ["O", "8j", 0.075, 0.2634, 0.4088], ["O", "8j", 0.096, 0.2622, 0.0834], ["O", "8j", 0.2424, 0.2746, 0.2592]], "relaxed_in": "r²SCAN", "starting_structure": "a calculated one from the Materials Project"}, "ground_state": {"method": "r²SCAN", "program": "dft", "energy_above_hull_meV_per_atom": 8, "magnetic_order": "antiferromagnetic"}, "notes_on_the_results": {"notes": ["No mode is imaginary at the wavevectors that were calculated. Between them the interpolation dips to 7i cm⁻¹ in a few modes, which is probably its own error.", "The optical frequencies at Γ are without the shift of the longitudinal modes, which takes none above the highest.", "The zone's boundary is listed only where a wave doubles the cell. The softest mode there has 42% of its kinetic energy on Ba, 31% on Pt and 17% on O, and moves the atoms mostly along a.", "The displacements are unsettled and may be far off, and the sums at 50 to 200 K are less sure than the rest, since they rest on the longest waves, which the interpolation makes too soft.", "The forces are those of its calculated antiferromagnetic order at 0 K.", "The dispersion's lines are in the reciprocal axes of the conventional cell, and run from Γ up to the wave that doubles the primitive cell. A point with * is interpolated, which is least sure for the lowest branches, and can make a real mode imaginary. At ζ = 0 the longitudinal modes have their shift for that direction. Here the interpolation may well make the lowest modes too soft.", "The remaining notes are on the crystal's structure and ground state.", "The crystal's relaxation began in space group P-3m1 with 30 atoms in the primitive cell, and didn't keep that symmetry.", "The ground state's band edges weren't searched for again with spin–orbit coupling, so its gap with that may be too wide.", "Without a U, the gap in r²SCAN of a compound with moments on an open d shell can be several times too narrow."]}, "run_times": {"this_property": ["r²SCAN single point, 236 runs (spin-polarised): from 57 s (60 atoms, 64 k-points) to 22 min (120 atoms, 32 k-points) on 16 vCPUs, summing to 31 h.", "PBEsol+U single point, 3 runs (60 atoms, spin-polarised): from 29 s (48 k-points) to 61 s (64 k-points) on 16 vCPUs, summing to 2.0 min.", "PBEsol+U relaxation (60 atoms, 24 k-points, spin-polarised, 7 steps): 63 s on 16 vCPUs (Intel Xeon).", "PBEsol+U single point with band energies, 3 runs (60 atoms, 48 k-points, spin-polarised): from 33 s (bands at 10 k-points) to 2.9 min (bands at 52 k-points) on 16 vCPUs, summing to 5.0 min.", "PBEsol+U DFPT permittivity and Born charges with their ground state (60 atoms, 48 k-points, further k-points of its own for the field's response, spin-polarised): 7.5 min on 16 vCPUs (AMD EPYC).", "phonopy, phonon spectrum and thermal properties from given force constants (30 atoms): 10 s on 4 vCPUs (AMD EPYC).", "phonopy, phonon density of states from given force constants (30 atoms): 4 s on 4 vCPUs (AMD EPYC).", "phonopy, phonon dispersion from given force constants (30 atoms): 2 s on 4 vCPUs (AMD EPYC).", "Together these used 493 vCPU-hours."]}}